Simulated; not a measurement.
{"property": "binding of a point defect to a dislocation", "host": "GaP", "host_structure": "zinc-blende", "dislocation": "90° Shockley partial", "burgers_vector": "1/6⟨112⟩, 2.23 Å long", "line": "⟨110⟩", "glide_plane": "{111}", "core": "Ga core", "form": "glide set, with the double-period reconstruction", "defect": "Cd in place of Ga", "series": ["Substitutes for Ga, and its vacancy, at the 90° Shockley partial (Ga core; double period) in GaP, by defect", "Cd in place of Ga at the dislocations of GaP, by dislocation"], "definition": "The defect's energy in the perfect crystal less that at its best place found at the core, each over the same cell without it, so that a positive value means attraction. The defect is defined by the atoms added and removed, and may take any shape. The main value has the Fermi level at the middle of each method's own gap, and on each side the charge that HSE06 makes stable there, among those found. The cores' own bands keep their filling.", "cell": "A periodic cell of 576 atoms, 15.4 Å long along the line, has two straight dislocations of opposite sign, joined by a ribbon of intrinsic stacking fault. Each lies 19 Å from the nearest other, and the cell was strained to cancel its mean stress, except along the line. The two cores are chemically unlike, and can carry opposite charges, which shifts each one's electrostatic potential. One dislocation takes the defect.", "method": "Plane-wave PAW DFT in our DFT code, at 0 K, with no vibrations or spin–orbit coupling. Every run has a cutoff of 330 eV (the middle of its fade, and below the program's default for many elements) and Gaussian smearing of 0.01 eV. r²SCAN relaxed the structures, at its own lattice. The values in HSE06 and a dielectric-dependent r²SCAN hybrid (10.7% exact exchange, which is 1/ε∞ in r²SCAN) are single points on those. Each supercell's energy follows our DFT code's search for lower electronic states, magnetic ones included. The reference is a perfect supercell of 576 atoms with the same length along the line. Forces are under 0.02 eV/Å, at the k-point (¼, ¼, ¼). Charged cells have Kumagai and Oba's correction, with r²SCAN's static permittivity (a mean of 11.4), and the two cells are aligned by the potential at the atoms farthest from the cores. A charge counts only where our own test finds its carriers bound to the defect, and not spread through the cell or along a core. A carrier that only a hybrid's own relaxation would trap is missed.", "search": "At the core the learned potential PET-MAD made 64 relaxations, from unlike sites and from random leaps. At each charge of the main search another learned potential relaxed 44 starts. DFT relaxed 30 structures: the lowest of those and some sites picked for their strain or bonding, and at other charges its own lowest and some with a bond opened. The perfect crystal was searched likewise, with 4 in DFT.", "known_errors": "This kind of calculation missed its small check against measurements. In Si, r²SCAN binds neutral O 44% and neutral B 90% more strongly than measured, and neutral Au 53% more weakly, though measurements average over sites. A weaker check of sites, mostly against images of nitride alloys, passed with 9 of 10: in eight cases in GaN, AlN and diamond (four from one experiment) r²SCAN puts the solute on the observed side of the core, as its size alone would, and in GaN it picks the dislocation that gathers more Al, but not the one that gathers more Mg. Binding energies in other hosts, and the charge levels, are unchecked. In 15 repeats, a cell with 1.8 times the atoms changed r²SCAN's binding by 0.025 eV (3%) on average, and by up to 0.08 eV (20%) for a charged dopant in GaAs. In 5, a longer line changed it by 0.016 eV (1%) on average. In 29 random cases, two searches from different seeds, one twice as wide and neither with exchanges of atoms, gave main values within 0.05 eV in 25. For a vacancy and an interstitial in SiC they differed by 0.6 and 0.7 eV (19 and 66%). In 6 cases the energy at some charge differed by over 0.1 eV, so the other charges and the levels are less sure. On 67 bindings in 14 semiconductors, r²SCAN in VASP differed by 0.024 eV (2%) on average, and at most by 0.18 eV (43%), for Cu in InP. That leaves out five in which VASP ended in another spin state, and those in which it gave no value. In 58 tests of r²SCAN, PBEsol and RPBE on small cells, these settings gave forces within 0.5% of those at 600 eV with the default cores.", "doubts": ["A charged defect's binding here includes the electrostatic potential of a charged line, which depends on the distance to the other core, and in a real crystal on its screening."], "charge": {"at_the_core": 1, "in_the_perfect_crystal": -1}, "binding_energy_eV": {"r²SCAN": 0.05, "HSE06": 0.28, "dielectric-dependent r²SCAN hybrid": 0.14}, "agreement": "All find attraction. They span 0.23 eV, or 147% of their mean size.", "by_charge": {"+3": {"r²SCAN at the core": "3 P at 2.44–2.48 Å, 0.0 μB, but not stable while the clean core is neutral, so the core itself may hold these carriers", "r²SCAN in the perfect crystal": "not calculated"}, "+2": {"r²SCAN at the core": "3 P at 2.45–2.47 Å, 1.0 μB, but not stable while the clean core is neutral, so the core itself may hold these carriers", "r²SCAN in the perfect crystal": "not calculated"}, "+1": {"r²SCAN at the core": "3 P at 2.46–2.49 Å, 0.0 μB", "r²SCAN in the perfect crystal": "leaves holes in a band"}, "0": {"r²SCAN at the core": "4 P at 2.53–2.55 Å, 1.0 μB", "r²SCAN in the perfect crystal": "leaves holes in a band"}, "−1": {"r²SCAN at the core": "4 P at 2.54–2.56 Å, 0.0 μB", "r²SCAN in the perfect crystal": "4 P at 2.49–2.50 Å, 0.0 μB", "binding_eV": {"r²SCAN": 0.24, "HSE06": 0.23}}}, "charge_levels": {"about": "Transitions between the charges that count, in eV above the perfect crystal's valence edge, so with no shallow, hydrogen-like ones. HSE06 has only the charges that r²SCAN makes stable, or nearly so, in or near its gap, at the core or in the crystal. The core's are given only within the window in which the clean core stays neutral, as judged by the clean array's bands and by opening a bond to trap two carriers.", "r²SCAN": {"crystal's_gap": 1.85, "in_the_perfect_crystal": "none found", "window": [0.45, 1.27], "at_the_core": {"+1/−1": 0.83}, "binding_eV_with_the_Fermi_level_at_the_window's_ends": [1.0, 0.24]}, "HSE06": {"crystal's_gap": 2.23, "in_the_perfect_crystal": "none found", "window": [0.75, 1.72], "at_the_core": {"+1/−1": 1.14}, "binding_eV_with_the_Fermi_level_at_the_window's_ends": [1.01, 0.23]}}, "by_place": {"about": "r²SCAN's binding at each unlike place that it relaxed, with the charge −1 there and in the perfect crystal. It leaves out 5 where the defect didn't hold that charge or the other dislocation changed, which may be lower.", "columns": ["x from the core's middle (Å)", "y", "the clean site's volume (% over the crystal's)", "nearest atoms", "binding (eV)"], "rows": [[-0.2, -2.5, 7.1, "4 P at 2.54–2.56 Å", 0.24], [0.0, -2.5, 5.9, "4 P at 2.52–2.57 Å", 0.14], [8.8, -8.9, 0.0, "4 P at 2.49–2.50 Å", 0.01, "between the dislocations"], [2.0, 3.8, -5.1, "4 P at 2.46–2.49 Å", -0.67]]}, "structures_in_r²SCAN": {"about": "Of the main states. Atoms are given in Å from the guest, with z along the line, and at the core y normal to {111}. The crystal's nearest neighbours are 2.36 Å apart. A Löwdin charge depends on its basis, and suits only a comparison of the two places.", "clean_core": {"period_ang": 7.71, "in_7.71_ang_of_line": {"rings_of_3_4_5_or_7_atoms": {"5": 4, "7": 8}, "atoms_without_their_four_usual_neighbours": {"Ga bonded to 1 Ga and 3 P": 4}}, "shortest_and_longest_bonds_ang": {"Ga–P": [2.31, 2.51], "Ga–Ga": [2.46, 2.46]}, "least_and_greatest_bond_angle_deg": [93, 137]}, "at_the_core": {"ang_from_the_core's_middle": 3.0, "side": "the extra half-plane's (compressed)", "clean_site's_Voronoi_volume_percent_over_the_crystal's": 4.7, "clean_site's_neighbours": {"Ga": 1, "P": 3}, "electron's_potential_energy_at_the_clean_site_over_the_far_atoms'_eV": 0.84, "nearest_atoms": "3 P at 2.46–2.49 Å", "ang_off_its_site": 0.28, "host_atoms_that_moved_over_0.3_bonds": 0, "Lowdin_charge_e": 1.28, "moment_added_to_the_cell_muB": 0.0, "charge_correction_eV": 0.06, "atoms": ["Cd 0.00 0.00 0.00", "P -1.08 -0.97 -1.99", "P -0.33 2.45 -0.01", "P -1.06 -0.96 2.05", "Ga 2.74 0.13 1.77", "P 3.33 -0.82 -0.25", "Ga 1.84 3.18 -0.07", "Ga -3.28 -0.13 1.94", "Ga -3.30 -0.13 -1.92", "Ga -0.68 -3.29 -1.92", "Ga -0.66 -3.28 1.97", "Ga -0.15 -0.14 -3.90", "Ga -1.42 3.11 1.94", "Ga -1.43 3.10 -1.95", "Ga -0.10 -0.09 3.95", "P 0.60 -3.92 0.02", "P 2.86 2.42 1.91", "P 2.87 2.36 -2.02"]}, "in_the_perfect_crystal": {"nearest_atoms": "4 P at 2.49–2.50 Å", "ang_off_its_site": 0.0, "host_atoms_that_moved_over_0.3_bonds": 0, "Lowdin_charge_e": 1.32, "moment_added_to_the_cell_muB": 0.0, "charge_correction_eV": 0.07, "atoms": ["Cd 0.00 0.00 0.00", "P 1.18 -0.84 2.03", "P 1.18 -0.84 -2.03", "P -2.35 -0.83 0.00", "P 0.00 2.50 0.00", "Ga 0.03 -0.02 -3.87", "Ga 0.03 -0.02 3.87", "Ga -3.37 -0.02 -1.92", "Ga -3.37 -0.02 1.92", "Ga -1.11 3.18 -1.92", "Ga -2.26 -3.15 0.00", "Ga -1.10 3.18 1.92", "Ga 2.22 3.18 0.00", "Ga 1.14 -3.15 -1.95", "Ga 3.35 -0.02 -1.95", "Ga 1.14 -3.15 1.96", "Ga 3.35 -0.02 1.96"]}}, "run_times": ["r²SCAN relaxation of the host alone in the dipole's cell, with a search for lower electronic states, in our DFT code (576 atoms): 44 s on one H200.", "a search of a defect's sites and shapes, with the learned potential PET-MAD, 2 runs (576 atoms): 229 to 361 s each on 16 vCPUs (AMD EPYC 9755).", "r²SCAN relaxation of the defect in the dipole's cell, with a search for lower electronic states, in our DFT code, 30 runs (576 atoms): 44 to 146 s each on one H100.", "relaxations with a learned potential, and not DFT, 8 runs (576 atoms): 3 to 8 s each on one shared H100.", "r²SCAN relaxation of the host after the guest has left, in the dipole's cell, with a search for lower electronic states, in our DFT code (576 atoms): 69 s on one H100.", "HSE06 single point of the defect in the dipole's cell, with a search for lower electronic states, in our DFT code, 4 runs (576 atoms): 88 to 101 s each on one H100.", "HSE06 single point of the host alone in the dipole's cell, with a search for lower electronic states, in our DFT code (576 atoms): 79 s on one H200.", "r²SCAN relaxation of carriers that the clean core traps, in the dipole's cell, with a search for lower electronic states, in our DFT code, 2 runs (576 atoms): 54 to 75 s each on one H200.", "HSE06 single point of carriers that the clean core traps, in the dipole's cell, with a search for lower electronic states, in our DFT code (576 atoms): 81 s on one H200.", "dielectric-dependent r²SCAN hybrid single point of the defect in the dipole's cell, with a search for lower electronic states, in our DFT code (576 atoms): 123 s on one H100.", "dielectric-dependent r²SCAN hybrid single point of the host alone in the dipole's cell, with a search for lower electronic states, in our DFT code (576 atoms): 105 s on one H200.", "r²SCAN relaxation of the host alone in the perfect supercell, with a search for lower electronic states, in our DFT code (576 atoms): 35 s on one H200.", "r²SCAN relaxation of the defect in the perfect supercell, with a search for lower electronic states, in our DFT code, 4 runs (576 atoms): 40 to 73 s each on one H100.", "HSE06 single point of the defect in the perfect supercell, with a search for lower electronic states, in our DFT code (576 atoms): 90 s on one H100.", "HSE06 single point of the host alone in the perfect supercell, with a search for lower electronic states, in our DFT code (576 atoms): 79 s on one H200.", "dielectric-dependent r²SCAN hybrid single point of the defect in the perfect supercell, with a search for lower electronic states, in our DFT code (576 atoms): 123 s on one H100.", "dielectric-dependent r²SCAN hybrid single point of the host alone in the perfect supercell, with a search for lower electronic states, in our DFT code (576 atoms): 112 s on one H200."]}